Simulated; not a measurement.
{"formula": "RbCr3S5", "space_group": "C2/m", "property": "band gap", "method": {"name": "HSE06, without phonons or spin–orbit coupling", "program": "dft", "known_error": "In our tests on 44 magnetic insulators of 3d metals, HSE06 missed the measured gap, mostly an edge of absorption, by 0.7 eV on average, and was usually too wide."}, "notes": ["Whether the gap is direct is judged in the zone of the magnetic cell, which is twice as large as the crystal's primitive cell and folds its bands.", "HSE06 can open a false gap in a magnetic chalcogenide, pnictide or intermetallic compound of V, Cr, Fe, Co or Ni that is really a metal, or make a real gap far too wide: in one of our tests three times the measured one.", "The remaining notes are on the crystal's structure and ground state.", "r²SCAN can choose the wrong magnetic order, or give one to a crystal that really has none."], "caution": "The crystal's structure or ground state is in some doubt; see the notes after the results.", "values": {"band_gap_eV": 2.11, "gap_type": "indirect", "least_direct_gap_eV": 2.39}, "structure": {"cell": {"a": 19.538, "b": 3.533, "c": 12.197, "beta": 123.03}, "sites": [["Rb", "4i", 0.246, 0, 0.3332], ["Cr", "2a", 0, 0, 0], ["Cr", "2c", 0, 0, 0.5], ["Cr", "4i", 0.3363, 0, 0.1112], ["Cr", "4i", 0.486, 0, 0.731], ["S", "4i", 0.0755, 0, 0.8936], ["S", "4i", 0.0912, 0, 0.4175], ["S", "4i", 0.2427, 0, 0.8836], ["S", "4i", 0.4207, 0, 0.8476], ["S", "4i", 0.425, 0, 0.3494]], "relaxed_in": "r²SCAN", "starting_structure": "a calculated one from the Materials Project"}, "ground_state": {"method": "r²SCAN", "program": "dft", "energy_above_hull_meV_per_atom": 0, "band_gap_eV": 1.34, "magnetic_order": "antiferromagnetic", "kind_of_order_is_decided_in_this_method": false}, "notes_on_the_results": {"notes": ["The remaining notes are on the crystal's structure and ground state.", "The magnetic order is undecided, since the lowest states are too close to rank with confidence.", "In its magnetic order, a distortion shifts atoms by up to 0.03 Å, which is averaged out in the structure that is given."]}, "run_times": {"this_property": ["HSE06 single point with band energies (36 atoms, 12 k-points, bands at 7 k-points, spin-polarised): 2.3 min on 32 vCPUs (AMD EPYC)."]}}